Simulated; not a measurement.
{"formula": "SrLaAu4", "space_group": "Immm", "property": "Mössbauer parameters", "of": {"nucleus": "197Au"}, "method": {"name": "r²SCAN", "program": "dft", "known_error": "Those of linear gold(I) were 11 to 38% too small, and those of square-planar gold(III) up to 1.9 mm/s off, most of all where the measured one is near zero."}, "notes": ["Spin–orbit coupling is left out, which can move the gradients at and beside Au. In our tests it moved some heavy elements' by next to nothing, and Bi's in Bi₂Se₃ by over half.", "The line was fitted to shifts from −1.47 to +2.45 mm/s, so one outside that range may be further off."], "structure": {"cell": {"a": 4.693, "b": 7.656, "c": 8.314}, "sites": [["Sr", "2a", 0, 0, 0], ["La", "2d", 0.5, 0, 0.5], ["Au", "8l", 0, 0.2329, 0.3343]], "relaxed_in": "r²SCAN", "starting_structure": "a calculated one from the Alexandria database"}, "values": {"sites": {"Au": {"isomer_shift_mm_per_s": null, "quadrupole_splitting_mm_per_s": 3.02, "Vzz_1e21_V_per_m2": 28.3, "asymmetry": 0.18, "Vzz_axis": "along b"}}}, "ground_state": {"method": "r²SCAN", "program": "dft", "energy_above_hull_meV_per_atom": 7, "magnetic_order": "none"}, "notes_on_the_results": {"notes": ["The parameters are for atoms at rest. Velocities are for the γ ray of 77.3 keV. The splitting has the sign of eQVzz, for the ground level's tabulated quadrupole moment Q of +547 mb (Stone, IAEA, INDC(NDS)-0833, 2021).", "At Au the isomer shift comes out as +5.06 mm/s.", "By Löwdin's projections in the DFT code, Au's d orbitals hold 9.70 electrons, and dxy + dx²−y² − (dxz + dyz)/2 − dz² is −0.03, with z along the axis of Vzz. These counts move charge from anions to cations, so they compare only between sites with like neighbours, and to about 0.03 electron. A positive imbalance makes Vzz more positive, but uneven p orbitals, which aren't counted, often outweigh it.", "The isomer shift is against a source in Pt, from the density at the nucleus by a straight line that is fitted to the measured shifts of 12 sites. It misses those by nearly a fifth of their range, so the shift isn't given as a value."]}, "run_times": {"this_property": ["r²SCAN single point with electric field gradients (6 atoms, 2,916 k-points): 87 s on 4 vCPUs (Intel Xeon).", "r²SCAN single point with electric field gradients on a coarser k-mesh as a check (6 atoms, 1,296 k-points): 18 s on 4 vCPUs (AMD EPYC).", "r²SCAN single point (6 atoms, 576 k-points): 21 s on 4 vCPUs (AMD EPYC).", "Together these used 8.4 vCPU-minutes."]}}